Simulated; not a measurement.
{"formula": "Eu2O2(SO4)", "space_group": "C2/c", "property": "sound speeds, the Debye temperature, and rough estimates of the thermal conductivity", "method": {"name": "Christoffel's equation for sound, starting from the crystal as relaxed in BEEF-vdW", "program": "VASP 6.6.1", "in_general": "The elastic constants, from strained cells in the ground state's own method, give the speeds and the Debye temperature. Cahill's model gives the conductivity of a glass, and Slack's formula a rough one for the crystal, with no scattering calculated and the anharmonicity guessed from Poisson's ratio. In our test on 51 measured crystals, with r²SCAN's elastic constants, Slack's was typically off by a factor of 2.6, either way. The ground state's own program gives the stresses. Our own scripts fit the elastic constants to them, and apply the published formulas.", "caveats": ["The ground state's runs didn't search the filling of the open d or f shell, so a state of lower energy, perhaps with a gap, may have been missed."]}, "structure": {"cell": {"a": 13.963, "b": 4.29, "c": 8.356, "beta": 107.86}, "sites": [["Eu", "8f", 0.1685, 0.0093, 0.0834], ["S", "4e", 0, 0.4409, 0.25], ["O", "8f", 0.0006, 0.2362, 0.3953], ["O", "8f", 0.0923, 0.3657, 0.7962], ["O", "8f", 0.2461, 0.4812, 0.6232]], "relaxed_in": "BEEF-vdW", "starting_structure": "a measured one from the Crystallography Open Database"}, "values": {"longitudinal_sound_speed_of_a_polycrystal_in_km/s": null, "shear_sound_speed_of_a_polycrystal_in_km/s": null, "Debye_mean_of_the_sound_speeds_in_km/s": null, "highest_sound_speed_in_any_direction_in_km/s": null, "lowest_sound_speed_in_any_direction_in_km/s": null, "acoustic_impedance_of_a_polycrystal_in_MRayl": null, "Debye_temperature_from_the_elastic_constants_in_K": null, "least_lattice_thermal_conductivity_at_300_K_by_Cahill's_model_in_W/(m_K)": null, "lattice_thermal_conductivity_at_300_K_by_Slack's_formula_in_W/(m_K)": null}, "notes_on_the_results": {"notes": ["Sound, from the elastic constants by VASP's BEEF-vdW: not settled, since a strained cell's calculation failed."]}, "run_times": {"this_calculation": ["The learned potential PET-OMat, finite-difference Hessian to precondition DFT's relaxation, 7 runs (18 atoms): 8 to 14 s each on 4 vCPUs (AMD EPYC), summing to 74 s.", "VASP, BEEF-vdW relaxation in a fixed cell for the elastic constants, 4 runs (18 atoms, 864 k-points, spin-polarised): from 1.8 h to 3.0 h (both of those: 4 steps) on 32 vCPUs (AMD EPYC), summing to 9.8 h.", "VASP, BEEF-vdW relaxation in a fixed cell for the elastic constants, unfinished (18 atoms, 864 k-points, spin-polarised): 5.0 h on 32 vCPUs (AMD EPYC).", "Together these used 472 vCPU-hours."]}}